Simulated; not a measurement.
{"formula": "Li6Pb2O7", "space_group": "P-1", "property": "spin–orbit splittings at the band edges", "method": {"name": "r²SCAN with spin–orbit coupling", "program": "dft", "known_error": "In our tests on 11 semiconductors with no atom heavier than tellurium, r²SCAN's split-off energies were typically 5% under the measured ones (in Carrier and Wei, arXiv:cond-mat/0403409), while its gaps are usually too narrow, and its spin splittings have had only one test against measurement (Sakano et al., arXiv:1205.3005)."}, "notes": ["The bands, and so the gap, were made self-consistent with spin–orbit coupling, with no atom moved.", "The crystal has an inversion, which with time reversal keeps every level twofold, so no band's spins are split.", "Coordinates of k are in the reciprocal axes of the conventional cell.", "The remaining notes are on the crystal's structure and ground state.", "The gap in r²SCAN is typically 20 to 30% too narrow, by our tests."], "values": {"r²SCAN_gap_without_the_coupling_eV": 1.93, "r²SCAN_gap_with_the_coupling_eV": 1.94, "valence_top_at": "near k = (0.1, 0.29, 0.19)", "conduction_bottom_at": "Γ", "valence_spin_splitting_meV": 0, "valence_spin_splitting_coefficient_α_eV_Å": 0, "conduction_spin_splitting_meV": 0, "conduction_spin_splitting_coefficient_α_eV_Å": 0}, "structure": {"cell": {"a": 5.569, "b": 5.499, "c": 6.112, "alpha": 67.2, "beta": 85.45, "gamma": 81.47}, "sites": [["Li", "2i", 0.123, 0.3756, 0.6782], ["Li", "2i", 0.138, 0.2499, 0.1641], ["Li", "2i", 0.4829, 0.7627, 0.5786], ["Pb", "2i", 0.3492, 0.7466, 0.0694], ["O", "1a", 0, 0, 0], ["O", "2i", 0.2078, 0.4482, 0.3572], ["O", "2i", 0.2874, 0.5254, 0.8519], ["O", "2i", 0.4616, -0.0084, 0.2438]], "relaxed_in": "r²SCAN", "starting_structure": "a calculated one from the Open Quantum Materials Database"}, "ground_state": {"method": "r²SCAN", "program": "dft", "energy_above_hull_meV_per_atom": 16, "magnetic_order": "none"}, "notes_on_the_results": {"notes": ["Without the coupling, neither edge is a threefold level that lies clear of the other bands, so no split-off energy is given."]}, "run_times": {"this_property": ["r²SCAN+SOC single point with band energies (15 atoms, 64 k-points, with a search for the band edges over many further k-points): 11 s on 16 vCPUs (AMD EPYC)."]}}